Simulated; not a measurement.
{"formula": "Pd5Si3", "space_group": "C2/c", "property": "electric field gradients and quadrupole couplings", "method": {"name": "r²SCAN", "program": "our DFT code", "known_error": "In our tests on 74 crystals, 83 quadrupole couplings of various elements lay typically 10% from the measured ones, and within 25% four times in five, though small ones can be far off."}, "notes": ["The gradients are for atoms at rest. Vzz is the tensor's principal value of largest size. A coupling is the size of eQVzz/h, for the isotope's tabulated quadrupole moment Q (Stone, IAEA, INDC(NDS)-0833, 2021). A site's number counts its element's sites in the structure's order."], "caution": "Some of these results are doubtful; see the notes after them.", "values": {"sites": {"Pd1": {"Vzz_1e21_V_per_m2": 8.52, "asymmetry": 0.45, "Vzz_axis": "at 59° to its shortest bond (to Si)", "isotope": "105Pd", "quadrupole_coupling_size_MHz": 136, "highest_NQR_line_MHz": 39.3}, "Pd2": {"Vzz_1e21_V_per_m2": -4.38, "asymmetry": 0.34, "Vzz_axis": "at 47° to its shortest bond (to Si)", "isotope": "105Pd", "quadrupole_coupling_size_MHz": 69.8, "highest_NQR_line_MHz": 20.5}, "Pd3": {"Vzz_1e21_V_per_m2": -3.88, "asymmetry": 0.74, "Vzz_axis": "at 83° to its shortest bond (to Si)", "isotope": "105Pd", "quadrupole_coupling_size_MHz": 62.0, "highest_NQR_line_MHz": 17.1}, "Si1": {"Vzz_1e21_V_per_m2": -4.39, "asymmetry": 0.09}, "Si2": {"Vzz_1e21_V_per_m2": -2.67, "asymmetry": 0.27}}}, "structure": {"cell": {"a": 11.597, "b": 7.245, "c": 6.68, "beta": 124.63}, "sites": [["Pd", "4c", 0.25, 0.25, 0], ["Pd", "8f", 0.0745, 0.1648, 0.1405], ["Pd", "8f", 0.1385, 0.4349, 0.5519], ["Si", "4e", 0, 0.6702, 0.25], ["Si", "8f", 0.1853, 0.0982, 0.5767]], "relaxed_in": "r²SCAN", "starting_structure": "a guess, made by putting other elements into another crystal's structure, and relaxing or resizing it with learned potentials"}, "ground_state": {"method": "r²SCAN", "program": "our DFT code", "energy_above_hull_meV_per_atom": 105, "magnetic_order": "none"}, "notes_on_the_results": {"notes": ["By Löwdin's projections, Pd1's d orbitals hold 9.30 electrons, and dxy + dx²−y² − (dxz + dyz)/2 − dz² is −0.01, with z along the axis of Vzz; Pd2's d orbitals hold 9.29 electrons, and dxy + dx²−y² − (dxz + dyz)/2 − dz² is +0.01, with z along the axis of Vzz; Pd3's d orbitals hold 9.27 electrons, and dxy + dx²−y² − (dxz + dyz)/2 − dz² is −0.02, with z along the axis of Vzz. These counts move charge from anions to cations, so they compare only between sites with like neighbours, and to about 0.03 electron. A positive imbalance makes Vzz more positive, but uneven p orbitals, which aren't counted, often outweigh it.", "The gradient at Pd1, Pd2 and Pd3 is what is left of large parts that cancel. In our repeats of gradients over 0.3 × 10²¹ V/m² that passed our other checks, our DFT code's and VASP's sizes differed by over a quarter at 3 of 36 sites of Pd and 12 of 55 of Pt.", "At Si1 and Si2, a coarser mesh of k-points may change the gradient by up to a quarter, or by 0.04 × 10²¹ V/m² where it is small.", "The remaining notes are on the crystal's structure and ground state.", "Another structure of this formula, one built by analogy with a form of Pd₅Pb₃, in space group C2, lies 8 meV per atom below the crystal."]}, "run_times": {"this_property": ["Our DFT code, r²SCAN single point with electric field gradients, 2 runs (16 atoms): 14 s (392 k-points) and 27 s (800 k-points) on 16 vCPUs (AMD EPYC).", "Our DFT code, r²SCAN single point (16 atoms, 392 k-points): 24 s on 16 vCPUs (AMD EPYC).", "Together these used 17 vCPU-minutes."]}}